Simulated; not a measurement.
{"property": "binding energies and charge levels of a defect pair", "host": "bixbyite In₂O₃", "formula": "In2O3", "space_group": "Ia-3", "defect": "Zn on a site of In next to an interstitial F", "symbol": "Zn_In–F_i", "method": "The defects' values and the gaps are calculated by DFT, and not measured. The main ones are the hybrid HSE06's, with PBE0's and r²SCAN's beside them where those were obtained. The program is the DFT code, a plane-wave PAW code, at 420 eV, with one mean-value k-point in each supercell. In every functional the cell is held at r²SCAN's lattice, and the host's sites and the distances between them are r²SCAN's. At each charge r²SCAN relaxed many starts in the small cell (sites, bonds made or broken, spins and random moves), and the best of those in the main cell. HSE06 then relaxed the best few at the charges that might be stable, with further starts where a carrier might settle on one atom. PBE0, whose gap is wider, relaxed HSE06's lowest states again. Charged cells have Kumagai and Oba's correction (Phys. Rev. B 89, 195205), by our own code, with the static permittivity. Band edges are the perfect crystal's in the same functional, a hybrid's from a coarse mesh plus r²SCAN's change to a fine one, and they aren't shifted to the measured gap. As a check of the size, r²SCAN's lowest structures were relaxed again in the large cell. There is no spin–orbit coupling, dispersion term or vibrational energy. Each run's spin is collinear and fixed. Open shells with no net spin were tried only on dangling bonds in a covalent crystal, or where some moments had turned over by themselves. Holes on separate anions were mostly tried only with parallel spins, so their net spin is undecided.", "known_error": "Against 60 measured levels of pairs, most of them in Si and none a deep one in an oxide, this method's HSE06 missed by 0.09 eV on average and by at most 0.42, so close levels or spins may be in the wrong order, and 14 of the 60 came out metastable or at or beyond a band's edge. Against 18 measured binding energies HSE06 missed by 0.21 eV on average and by at most 0.74, nearly always binding too strongly. Other functionals' values weren't checked against measurements. Levels in wide-gap oxides and nitrides are probably less sure, since they move with the share of exact exchange. The large cell moved about 95% of r²SCAN's levels and bindings by 0.09 eV or less, though it tends to move a layered host's further. Searching 61 defects again, with three times the random moves, found a lower state in HSE06 for 5 of them, by 0.2 to 0.5 eV, and at 7 of 183 stable charges.", "definitions": "The two parts are nearest neighbours of their kinds of site, and an interstitial lies beside its partner or on an atom beside it. A binding energy is the separate parts' energy less the pair's, so it's positive where they attract. At a fixed charge the parts share it in the cheapest way that their counted states allow, which may leave a hole (h⁺) or an electron (e⁻) to the crystal. At a given Fermi level each has its own stable charge, and electrons come and go at that level. A neutral defect is the lowest of its neutral state and its charged ones with their carriers given to the crystal, at the band's edge or self-trapped. Each charge has the lowest sites, shape and spin that were found for it, so a level may join states on unlike sites. Levels are thermodynamic. Stable charges, structures and unlabelled values are HSE06's. A level at or just beyond an edge is of a localised state, and may lie inside the real gap, above all where HSE06's is too narrow. Another functional's values are for the same charges, from its own valence band, and may lie outside its own gap. They're left out where no such state was obtained in it, or its lowest isn't counted. A state isn't counted if a carrier has over 30% of its weight spread on the far half of the atoms, so shallow, hydrogen-like levels are missing, and such a donor or acceptor shows as charged across the gap. Nor is one in which the host breaks down at an extreme charge, by joining its anions with more holes than the parts bring or by further atoms leaving their sites, though most that have a milder charge's shape do count, as do most pairs with v_O at +2. Such states weren't searched in full. A state's energy is its cell's less the perfect cell's, with its electrons exchanged at the valence band's top and no reservoir for its atoms. Its nearest atoms are in Å from its middle. An atom's moment is the spin in its share of the cell, which can be a neighbour's dangling bond's. A small v is a vacancy.", "notes_with_values_in_HSE06_unless_they_name_another_method": ["Some of these results are doubtful; see the notes after them."], "band_gap_eV": {"HSE06": 2.6, "PBE0": 3.3, "r2SCAN": 1.66}, "binding_energies": {"at_fixed_charge": [{"reaction": "Zn_In(+1) + F_i(0) → Zn_In–F_i(+1)", "doubt": "Undecided, since in HSE06 it would move by -0.4 eV with the rearranged states that aren't counted.", "binding_eV": {"HSE06": 0.26, "PBE0": 0.26, "r2SCAN": 0.32, "r2SCAN_in_the_large_cell": 0.3}}, {"reaction": "Zn_In(0) + F_i(0) → Zn_In–F_i(0)", "doubt": "Undecided, since in HSE06 it would move by -0.5 eV with the rearranged states that aren't counted.", "binding_eV": {"HSE06": 0.51, "PBE0": 0.51}}, {"reaction": "Zn_In(-1) + F_i(0) → Zn_In–F_i(-1)", "binding_eV": {"HSE06": 0.41, "PBE0": 0.41, "r2SCAN": 0.45, "r2SCAN_in_the_large_cell": 0.41}}, {"reaction": "Zn_In(-1) + F_i(-1) → Zn_In–F_i(-2)", "binding_eV": {"HSE06": -0.29, "PBE0": -0.29, "r2SCAN": -0.28, "r2SCAN_in_the_large_cell": -0.3}}], "by_fermi_level_in_HSE06": [{"fermi_level": "the host's own trapped hole's", "reaction": "Zn_In(+1) + F_i(+1) + e⁻ → Zn_In–F_i(+1)", "doubt": "Undecided, since in HSE06 it would move by -1.0 eV with the rearranged states that aren't counted.", "binding_eV": {"HSE06": 0.13}}, {"fermi_level": "mid-gap", "reaction": "Zn_In(-1) + F_i(-1) → Zn_In–F_i(-1) + e⁻", "binding_eV": {"HSE06": 0.1}}, {"fermi_level": "the conduction band's bottom", "reaction": "Zn_In(-1) + F_i(-1) → Zn_In–F_i(-2)", "binding_eV": {"HSE06": -0.29}}], "between_neutral_defects_in_HSE06": {"binding_eV": {"HSE06": 0.51}, "with_their_carriers_in_the_crystal": []}}, "stable_charges_in_HSE06": [1, 0, -1, -2], "charge_transition_levels": [{"transition": "(+1/0)", "above_valence_band_eV": {"HSE06": 0.35, "PBE0": 0.74}, "below_conduction_band_in_HSE06_eV": 2.25}, {"transition": "(0/-1)", "above_valence_band_eV": {"HSE06": 0.91, "PBE0": 1.29}, "below_conduction_band_in_HSE06_eV": 1.69}, {"transition": "(-1/-2)", "above_valence_band_eV": {"HSE06": 1.69, "PBE0": 2.07, "r2SCAN": 1.02, "r2SCAN_in_the_large_cell": 1.02}, "below_conduction_band_in_HSE06_eV": 0.91}], "parts_alone": {"Zn_In": {"stable_charges_in_HSE06": [1, 0, -1], "charge_transition_levels": [{"transition": "(+1/0)", "above_valence_band_eV": {"HSE06": 0.6, "PBE0": 0.99, "r2SCAN": 0.01, "r2SCAN_in_the_large_cell": 0.01}, "below_conduction_band_in_HSE06_eV": 2.0}, {"transition": "(0/-1)", "above_valence_band_eV": {"HSE06": 0.81, "PBE0": 1.18, "r2SCAN": 0.52, "r2SCAN_in_the_large_cell": 0.52}, "below_conduction_band_in_HSE06_eV": 1.79}]}, "F_i": {"stable_charges_in_HSE06": [1, 0, -1], "charge_transition_levels": [{"transition": "(+1/0)", "above_valence_band_eV": {"HSE06": 0.24, "PBE0": 0.61}, "below_conduction_band_in_HSE06_eV": 2.36}, {"transition": "(0/-1)", "above_valence_band_eV": {"HSE06": 0.99, "PBE0": 1.37, "r2SCAN": 0.29, "r2SCAN_in_the_large_cell": 0.3}, "below_conduction_band_in_HSE06_eV": 1.61}]}}, "states": [{"method": "HSE06", "charge": 1, "stable_for_fermi_levels_eV": [0.0, 0.35], "net_spin_μB": 3, "structure": "One F lies between the sites, with 3 In at 2.11 to 2.68 Å and 4 O at 2.42 to 2.70 Å. One Zn lies 0.42 Å from a 6-fold site of In, with 4 O at 1.97 to 2.02 Å. Those two atoms are 3.81 Å apart. Of the host's other atoms, these have drawn apart: In–O from 2.21 to 3.29 Å. Its largest moments, in μB, are 0.97 on O, 0.81 on O and 0.80 on O.", "energy_eV": {"HSE06": 1479.616}, "of_which_Kumagai_Oba_correction_eV": 0.105, "nearest_atoms": ["F 0.63 1.58 -0.87", "Zn -0.63 -1.58 0.87", "O -1.86 -2.64 1.97", "O 0.45 -0.32 1.98", "O 0.53 -2.73 -0.31", "O -0.72 -0.43 -0.80", "In 1.79 0.99 0.79", "In -0.96 1.28 -2.26", "O 2.92 2.46 -0.22", "O 0.42 2.87 -3.10", "O -2.31 -2.42 -0.91", "O -2.48 0.08 1.73", "In 1.95 3.70 -1.83", "O -1.94 2.36 -0.68", "O 0.56 2.45 1.73", "O 2.71 -0.34 -0.69", "O 0.48 0.03 -3.37", "In -0.87 3.72 0.65"], "next_state_found": {"method": "HSE06", "higher_by_eV": {"HSE06": 0.31}, "net_spin_μB": 3, "structure": "One Zn lies on a 6-fold site of In, with 6 O at 1.99 to 2.50 Å. One F lies between the sites, with 3 In at 2.15 to 2.39 Å and 5 O at 2.36 to 2.78 Å. Those two atoms are 4.11 Å apart. Its largest moments, in μB, are 0.76 on O, 0.69 on O, 0.65 on O, 0.30 on O and 0.23 on O."}}, {"method": "HSE06", "charge": 0, "stable_for_fermi_levels_eV": [0.35, 0.91], "net_spin_μB": 2, "structure": "One O lies between the sites, with 1 Zn at 1.94 Å, 2 O at 2.10 to 2.22 Å, 2 In at 2.36 to 2.69 Å and 1 F at 2.52 Å. One Zn lies 0.38 Å from a 6-fold site of In, with 5 O at 1.94 to 2.38 Å. One F lies between the sites, with 2 In at 2.09 Å and 2 O at 2.52 to 2.68 Å. A 4-fold site of O is empty, 1.40 Å from the O, 2.44 Å from the Zn and 1.17 Å from the F. Its largest moments, in μB, are 1.16 on O, 0.46 on O and 0.28 on O.", "energy_eV": {"HSE06": 1479.966}, "of_which_Kumagai_Oba_correction_eV": 0, "nearest_atoms": ["O -0.71 -0.52 0.53", "Zn -1.08 1.39 0.61", "F 1.42 -0.53 -0.81", "O -2.47 2.34 1.62", "O -0.03 2.39 -0.75", "In 1.23 1.15 -2.04", "In 1.55 -1.97 0.70", "O -2.15 -0.61 2.06", "O 0.31 2.05 2.06", "O -2.40 0.00 -0.81", "In -1.08 -1.55 -1.56", "O -0.09 -0.36 -3.03", "O 2.71 0.09 -3.12", "O 2.58 -0.36 1.64", "O -0.04 -2.70 2.02", "O 0.30 -3.04 -0.75", "O 3.11 -2.73 -0.69", "O 2.72 2.03 -0.81", "In -3.61 -1.21 0.61", "O -2.50 -2.77 -0.35"], "next_state_found": {"method": "HSE06", "higher_by_eV": {"HSE06": 0.09}, "net_spin_μB": 2, "structure": "One Zn lies on a 6-fold site of In, with 5 O at 1.97 to 2.30 Å. One F lies between the sites, with 3 In at 2.11 to 2.70 Å and 4 O at 2.36 to 2.72 Å. Those two atoms are 3.76 Å apart. Of the host's other atoms, these have drawn apart: In–O from 2.21 to 3.16 Å. Its largest moments, in μB, are 0.92 on O, 0.72 on O and 0.13 on O."}}, {"method": "HSE06", "charge": -1, "stable_for_fermi_levels_eV": [0.91, 1.69], "net_spin_μB": 1, "structure": "One F lies between the sites, with 3 In at 2.12 to 2.57 Å and 4 O at 2.33 to 2.72 Å. One Zn lies on a 6-fold site of In, with 6 O at 2.01 to 2.29 Å. Those two atoms are 3.86 Å apart. Of the host's other atoms, these have drawn apart: In–O from 2.21 to 3.12 Å. Its largest moments, in μB, are 0.87 on O.", "energy_eV": {"HSE06": 1480.881}, "of_which_Kumagai_Oba_correction_eV": 0.159, "nearest_atoms": ["F 0.80 1.53 -0.87", "Zn -0.80 -1.53 0.87", "O -0.43 -0.45 -0.79", "O -1.77 -2.83 2.07", "In 1.87 0.87 0.85", "O 0.59 -0.42 2.05", "In -0.83 1.17 -2.22", "O 0.64 -2.81 -0.24", "O -2.22 -0.07 1.74", "O -2.16 -2.43 -0.73", "O 3.04 2.35 -0.14", "O 0.54 2.79 -3.07", "In 2.06 3.58 -1.77", "O -1.81 2.25 -0.64", "O 0.66 2.36 1.76", "O 2.84 -0.43 -0.64", "O 0.61 -0.05 -3.36"], "next_state_found": {"method": "HSE06", "higher_by_eV": {"HSE06": 0.15}, "net_spin_μB": 1, "structure": "One F lies between the sites, with 1 Zn at 2.08 Å, 2 In at 2.16 to 2.66 Å and 5 O at 2.23 to 2.74 Å. One Zn lies on a 6-fold site of In, with 5 O at 2.05 to 2.29 Å and 1 F at 2.08 Å. Those two atoms are 2.08 Å apart. Its largest moments, in μB, are 0.85 on O."}}, {"method": "HSE06", "charge": -2, "stable_for_fermi_levels_eV": [1.69, 2.6], "net_spin_μB": 0, "structure": "One F lies between the sites, with 4 In at 2.21 to 2.47 Å and 6 O at 2.45 to 2.57 Å. One Zn lies on a 6-fold site of In, with 6 O at 2.01 to 2.24 Å. Those two atoms are 4.19 Å apart.", "energy_eV": {"HSE06": 1482.569}, "of_which_Kumagai_Oba_correction_eV": 0.594, "nearest_atoms": ["F 0.75 1.81 -0.75", "Zn -0.75 -1.81 0.75", "O 0.12 -0.58 -0.59", "O -1.69 -3.19 2.08", "O -2.10 -2.79 -0.69", "O -2.16 -0.43 1.74", "In -0.68 0.76 -2.07", "O 0.62 -0.80 2.16", "In 2.12 3.24 -1.75", "In 1.73 0.41 0.69", "O 0.70 -3.21 -0.23", "O 0.65 2.44 -3.11", "O 3.11 1.91 -0.11", "In -0.67 3.23 0.69", "O 0.71 1.96 1.81", "O -1.80 1.86 -0.60", "O 0.62 4.37 -0.69"], "next_state_found": {"method": "HSE06", "higher_by_eV": {"HSE06": 0.02}, "net_spin_μB": 0, "structure": "One F lies between the sites, with 4 In at 2.22 to 2.41 Å and 6 O at 2.45 to 2.55 Å. One Zn lies on a 6-fold site of In, with 6 O at 2.10 to 2.30 Å. Those two atoms are 3.85 Å apart."}}], "search": {"charges_tried": [-4, -3, -2, -1, 0, 1, 2], "r2SCAN_relaxations_in_the_small_cell": 486, "r2SCAN_relaxations_in_the_main_cell": 55, "HSE06_relaxations": 42}, "host_crystal": {"lattice": "relaxed in r²SCAN", "primitive_cell_Å": ["5.0785 5.0785 5.0785", "5.0785 -5.0785 -5.0785", "-5.0785 5.0785 -5.0785"], "atoms_Å": ["In 0.0000 0.0000 0.0000", "In 0.0000 5.0785 0.0000", "In 0.0000 0.0000 -5.0785", "In 5.0785 0.0000 0.0000", "In -2.1945 5.0785 -2.5393", "In 7.2731 0.0000 -2.5393", "In 2.1945 0.0000 -2.5393", "In 2.8840 5.0785 -2.5393", "In 2.5393 2.8840 0.0000", "In 2.5393 2.1945 -5.0785", "In 7.6178 2.1945 0.0000", "In -2.5393 2.8840 -5.0785", "In 0.0000 2.5393 -7.2731", "In 5.0785 2.5393 2.1945", "In 5.0785 2.5393 -2.8840", "In 0.0000 2.5393 -2.1945", "O 0.9685 1.4232 -3.7361", "O 4.1100 3.6553 -1.3424", "O -0.9685 3.6553 -3.7361", "O 6.0471 1.4232 -1.3424", "O 0.9685 8.7339 -1.3424", "O 4.1100 -3.6553 -3.7361", "O -0.9685 6.5017 -1.3424", "O 6.0471 -1.4232 -3.7361", "O 1.3424 6.0471 -3.6553", "O 3.7361 -0.9685 -1.4232", "O 1.3424 4.1100 -1.4232", "O 3.7361 0.9685 -3.6553", "O 3.7361 6.0471 3.6553", "O 1.3424 -0.9685 -8.7339", "O 3.7361 4.1100 1.4232", "O 1.3424 0.9685 -6.5017", "O 1.4232 6.4210 0.9685", "O 3.6553 -1.3424 -6.0471", "O 3.6553 6.4210 -0.9685", "O 1.4232 -1.3424 -4.1100", "O 3.6553 3.7361 -4.1100", "O 1.4232 1.3424 -0.9685", "O 1.4232 3.7361 -6.0471", "O 3.6553 1.3424 0.9685"], "static_permittivity_in_r2SCAN_xx_yy_zz": [10.5, 10.5, 10.5], "supercells": {"small": {"atoms": 80, "nearest_image_Å": 10.2}, "main": {"atoms": 160, "nearest_image_Å": 14.4, "matrix": [[-1, 1, 0], [-1, -1, -2], [-1, -2, -1]], "k_point": [-0.02, 0.52, -0.25]}, "large": {"atoms": 320, "nearest_image_Å": 17.6}}}, "notes_on_the_results": {"notes_with_values_in_HSE06_unless_they_name_another_method": ["Zn_In–F_i(+1) is metastable: in r²SCAN the same atoms are 1.82 eV lower as another defect, which isn't counted and wasn't itself searched. There: One O lies between the sites, with 1 O at 1.36 Å and 1 Zn at 2.02 Å. One F lies 0.34 Å from a 4-fold site of O, with 3 In at 2.18 to 2.36 Å, 3 O at 2.48 to 2.69 Å and 1 Zn at 2.79 Å. One Zn lies 0.58 Å from a 6-fold site of In, with 5 O at 1.92 to 2.47 Å. Its largest moments, in μB, are 0.55 on O, 0.25 on O and 0.13 on O.", "Zn_In–F_i(+1) is metastable: in HSE06 the same atoms are 0.48 eV lower as another defect, which isn't counted and wasn't itself searched. There: One O lies between the sites, with 1 Zn at 2.15 Å, 3 O at 2.15 to 2.55 Å, 1 F at 2.42 Å and 2 In at 2.60 to 2.62 Å. One Zn lies 0.47 Å from a 6-fold site of In, with 4 O at 1.97 to 2.15 Å. One F lies on a 4-fold site of O, with 3 In at 2.18 to 2.36 Å, 4 O at 2.42 to 2.83 Å and 1 Zn at 2.69 Å. Its largest moments, in μB, are 1.46 on O, 0.65 on O, 0.65 on O and 0.10 on O.", "Zn_In–F_i(0) is metastable: in r²SCAN the same atoms are 0.98 eV lower as another defect, which isn't counted and wasn't itself searched. There: One O lies between the sites, with 1 O at 1.49 Å and 1 Zn at 1.94 Å. One Zn lies 0.36 Å from a 6-fold site of In, with 5 O at 1.94 to 2.28 Å. One F lies 0.57 Å from a 4-fold site of O, with 3 In at 2.12 to 2.42 Å and 3 O at 2.43 to 2.70 Å.", "Zn_In–F_i(0) has more of the host's atoms off their sites than at -2, so its further carriers may be held by the rearranged host as much as by the defect.", "In r²SCAN, at some Fermi levels, the atoms of Zn_In–F_i are lower as another defect of charge +1, which isn't counted. There: One O lies between the sites, with 1 O at 1.36 Å and 1 Zn at 2.02 Å. One F lies 0.34 Å from a 4-fold site of O, with 3 In at 2.18 to 2.36 Å, 3 O at 2.48 to 2.69 Å and 1 Zn at 2.79 Å. One Zn lies 0.58 Å from a 6-fold site of In, with 5 O at 1.92 to 2.47 Å. Its largest moments, in μB, are 0.55 on O, 0.25 on O and 0.13 on O.", "Zn_In(+1) has a state in which atoms of the host have joined or left their sites to take the further holes, which isn't counted. It would lie under the less positive charges for a Fermi level below 1.16 eV. The state that is given lies 0.91 eV above it.", "Zn_In(+2) has a state in which atoms of the host have joined or left their sites to take the further holes, which isn't counted. It would lie under the less positive charges for a Fermi level below 1.01 eV.", "F_i(+1) is metastable: in r²SCAN the same atoms are 1.06 eV lower as another defect, which isn't counted and wasn't itself searched. There: One O lies between the sites, with 1 O at 1.49 Å and 2 In at 2.11 to 2.16 Å. One F lies on a 4-fold site of O, with 4 In at 2.28 to 2.37 Å and 6 O at 2.54 to 2.93 Å. Those two atoms are 2.54 Å apart. Of the host's other atoms, these have drawn apart: O–In from 2.21 to 2.96 Å.", "In r²SCAN, at some Fermi levels, the atoms of F_i are lower as another defect of charge +1, which isn't counted. There: One O lies between the sites, with 1 O at 1.49 Å and 2 In at 2.11 to 2.16 Å. One F lies on a 4-fold site of O, with 4 In at 2.28 to 2.37 Å and 6 O at 2.54 to 2.93 Å. Those two atoms are 2.54 Å apart. Of the host's other atoms, these have drawn apart: O–In from 2.21 to 2.96 Å.", "In HSE06 the host traps a hole by itself, 0.11 eV from the band's edge, so a further one that a defect holds no more than 0.05 eV deeper isn't counted."]}, "run_times": ["search of many r²SCAN relaxations, four at a time, in the small cell, 10 runs (80 to 81 atoms): 672 to 3,746 s each on 16 vCPUs (AMD EPYC, Intel Xeon).", "r²SCAN relaxation, in the main cell, 56 runs: 64 to 602 s each on 8 vCPUs (AMD EPYC, Intel Xeon).", "HSE06 band edges, in the primitive cell (40 atoms): 15 s on 32 vCPUs (AMD EPYC).", "r²SCAN band edges, in the primitive cell, 2 runs (40 atoms): 7 to 12 s each on 32 vCPUs (AMD EPYC).", "HSE06 relaxation, in the main cell, 43 runs: 6 to 46 s each on one H100.", "r²SCAN relaxation, in the large cell: 54 s on 32 vCPUs (AMD EPYC).", "r²SCAN relaxation, in the large cell, 4 runs: 7 to 13 s each on one H100.", "PBE0 relaxation, in the main cell, 5 runs: 7 to 14 s each on one H100.", "PBE0 band edges, in the primitive cell (40 atoms): 12 s on 32 vCPUs (AMD EPYC)."]}